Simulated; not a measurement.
{"formula": "Ca2MgWO6", "space_group": "P2_1/c", "property": "point defect", "of": {"defect": "V on Mg's site"}, "method": {"name": "DD-RSH-CAM supercell at one k-point, with the atoms held where r²SCAN left them after a search in PBEsol, and corrected for its size", "program": "VASP 6.6.1, with our DFT code for the band gap and the permittivities, and pydefect 0.10.1 for the correction", "known_error": "Only four levels of V to Ni in semiconductors were checked, which were 0.5 eV from measured ones on average and up to 1.2."}, "notes": ["Charges from +3 to −3 were calculated, in a supercell of 80 atoms whose images lie 10.8 Å apart. There, at one mean-value k-point, away from Γ, VASP relaxed 36 defect structures with PBEsol, and then, with r²SCAN, the best at each charge that the defect held. A relaxation stops, often at its first step in the second functional, once it is predicted to gain under 4 meV more in the first or 8 meV in the second, and that gain is counted. One that runs out of steps may have up to 50 meV left. The size correction (after Kumagai and Oba) uses a static permittivity of 18 to 21 by axis.", "Only the nearest neighbours are listed, so longer bonds may be left out.", "The remaining notes are on the crystal's structure and ground state.", "In a wide-gap oxide of Ti, V, Nb, Ta, Mo or W, the gap in r²SCAN is typically 0 to 15% below the measured edge of absorption, by our tests."], "caution": "Some of these results are doubtful; see the notes after them.", "structure": {"cell": {"a": 5.402, "b": 5.556, "c": 9.396, "beta": 124.95}, "sites": [["Ca", "4e", 0.2362, 0.0509, 0.7478], ["Mg", "2a", 0, 0, 0], ["W", "2d", 0.5, 0, 0.5], ["O", "4e", 0.17, 0.1953, 0.4563], ["O", "4e", 0.2589, 0.7162, 0.4509], ["O", "4e", 0.3483, 0.0276, 0.2595]], "relaxed_in": "r²SCAN", "starting_structure": "a measured one from the Crystallography Open Database"}, "values": {"host_band_gap_eV": 6.15, "stable_charges": null, "transition_levels": [{"charges": "+3/+2", "above_valence_band_eV": null, "below_conduction_band_eV": null}, {"charges": "+2/+1", "above_valence_band_eV": null, "below_conduction_band_eV": null}, {"charges": "+1/0", "above_valence_band_eV": null, "below_conduction_band_eV": null}, {"charges": "0/-2", "above_valence_band_eV": null, "below_conduction_band_eV": null}]}, "ground_state": {"method": "r²SCAN", "program": "our DFT code", "energy_above_hull_meV_per_atom": 0, "magnetic_order": "none"}, "notes_on_the_results": {"notes": ["VASP then ran DD-RSH-CAM on seven of the defect's structures and on the perfect cell, with the atoms held. Those are the states that were stable in r²SCAN or might become so, with any other spin that lay lowest in PBEsol but that neither of the two could hold, and the hybrid hasn't tested any other charge. The valence-band top is the perfect cell's highest level, moved by r²SCAN's step from its k-point to the true top, and the gap of 6.2 eV is DD-RSH-CAM's by our DFT code. These values leave out spin–orbit coupling, which narrows the ground state's gap by 0.08 eV. DD-RSH-CAM's share of exact exchange falls from 100% at short range to 24% at long range, which is the inverse of the crystal's electronic permittivity, and is half way between at 0.3 Å. Where a band edge is made of d levels whose shell isn't full, DD-RSH-CAM's gap can be far too wide: by 1 to 3 eV in the monoxides from MnO to NiO (Liu et al., 2020, J. Phys.: Condens. Matter 32, 015502). In our tests it is 0.7 eV too wide in TiO₂, whose shell is empty, and in LiCoO₂, whose cobalt has no moment, it is 6.5 eV where HSE06 gives 4.2.", "The study in r²SCAN has these doubts. At a charge of −1, but for the move of the conduction-band bottom to HSE06's, electrons are bound hardly more deeply than in the perfect crystal, if at all, and may lie on the host. So that charge isn't counted. Whether a charge more negative than 0 is stable isn't known, since that turns on an energy that this method can't give. The hybrid ran only on its structures, so a level beside a charge of −1 isn't settled here either.", "As the Fermi level rises through the gap, the defect's charge seems to go from +3 to +2, then +1, then 0, then −2. (+3/+2) isn't settled, and came out 1.98 eV above the valence-band top and 4.17 eV below the conduction-band bottom. (+2/+1) isn't settled, and came out 2.71 eV above the valence-band top and 3.44 eV below the conduction-band bottom. (+1/0) isn't settled, and came out 5.27 eV above the valence-band top and 0.88 eV below the conduction-band bottom. (0/−2) isn't settled, and came out 5.36 eV above the valence-band top and 0.79 eV below the conduction-band bottom. It takes more than one electron at once (negative U), and there the charge −1 lies 0.27 eV higher.", "Counting from the valence-band top, the study from r²SCAN's energies, in HSE06's gap of 4.8 eV, has (+3/+2) at 2.50 eV; (+2/+1) at 3.03 eV; (+1/0) at 3.64 eV; (0/−1) at 4.59 eV. That puts (+3/+2) 2.35 eV, (+2/+1) 1.82 eV, (+1/0) 1.21 eV and (0/−1) 0.26 eV below HSE06's conduction-band bottom. Not all of that study's levels are settled.", "At a charge of +3, it has 6 O at 1.89 to 1.96 Å, where Mg had 6 O at 2.07 Å. At a charge of +2, with one unpaired electron and 88% of the atoms' spin on one V, it has 6 O at 1.88 to 2.01 Å, where Mg had 6 O at 2.07 Å. At a charge of +1, with two unpaired electrons and 97% of the atoms' spin on one V, it has 6 O at 2.00 to 2.02 Å, where Mg had 6 O at 2.07 Å. At a charge of 0, with three unpaired electrons and 83% of the atoms' spin on one V, it has 6 O at 2.03 Å, where Mg had 6 O at 2.07 Å. At a charge of −2, with one unpaired electron and 90% of the atoms' spin on one V and three W, it has 6 O at 1.98 to 2.01 Å, where Mg had 6 O at 2.07 Å.", "At a charge of −2, DD-RSH-CAM leaves a force of 2.5 eV/Å, net of any in the perfect cell, on an atom, so that state might gain up to some tenths of an eV by relaxing.", "Where V has a partly filled d or f shell, its levels are less sure, since its structures and spins come from semilocal functionals, and a hybrid too can misplace such a shell. At a charge of −2 the host's own atoms have taken moments in the hybrid, which the runs without spin lack. That can make it far too stable, so these levels and energies can't be trusted."]}, "run_times": {"this_property": ["Our DFT code, r²SCAN DFPT permittivity and Born charges with their ground state (20 atoms, 36 k-points, further k-points of its own for the field's response): 21 s on 16 vCPUs (AMD EPYC).", "Our DFT code, RPA@r²SCAN dielectric matrix at one q-point with its ground state (20 atoms, 2 k-points, 964 empty bands, 150 eV screening cutoff): 19 s on 16 vCPUs (AMD EPYC).", "Our DFT code, DD-RSH-CAM single point (20 atoms, 24 k-points): 52 s on 16 vCPUs (AMD EPYC).", "Our DFT code, DD-RSH-CAM's screened stand-in single point with band energies (20 atoms, 24 k-points, bands at 4 k-points): 85 s on 16 vCPUs (AMD EPYC).", "Our DFT code, r²SCAN single point (20 atoms, 36 k-points): 10 s on 4 vCPUs (AMD EPYC).", "Our DFT code, HSE06 single point with band energies (20 atoms, 24 k-points, bands at 4 k-points): 66 s on 16 vCPUs (AMD EPYC).", "Our DFT code, r²SCAN single point with band energies (20 atoms, 90 k-points, bands at 4 k-points): 12 s on 4 vCPUs (AMD EPYC).", "Our DFT code, r²SCAN DFPT Γ-point phonons, permittivity and Born charges with their ground state (20 atoms, 36 k-points, further k-points of its own for the field's response): 56 s on 16 vCPUs (AMD EPYC).", "pydefect, finite-size charge corrections, 44 runs: 2 to 4 s each on 4 vCPUs, summing to 2.0 min.", "Its runs, timed or not, include those on the perfect crystal, and the semilocal search for the defect's structures."]}}